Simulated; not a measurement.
{"guest": "As", "face": "TiN(100)", "about": "As in place of Ti, from the face inwards. That bears on whether it gathers at the face of a growing film of TiN, or is buried in it.", "method": "Plane-wave PAW DFT in VASP 6.6.1, with its usual datasets at 450 eV. rev-vdW-DF2 made the structures, from the proposals of the learned potential PET-MAD. RPBE, BEEF-vdW and r²SCAN+rVV10 are single points on those, with all lengths scaled to each one's own lattice. The face is an ideal one, in a small cell with no other defect, and energies are electronic unless they say otherwise. The slab is Ti48N48, 10.6 Å thick with its lowest 32 atoms held, in a cell of 0.72 nm² by 24.1 Å. Its k-mesh is 3×3 for structures and 4×4 shifted for energies, which are extrapolated from a Gaussian smearing of 0.2 eV, and have a dipole correction. The slab's runs have no spin, and each state was tested for a magnet from one start in rev-vdW-DF2. Against rev-vdW-DF2's, lengths are +1.1% in RPBE, +0.6% in BEEF-vdW, +0.0% in r²SCAN+rVV10. The guest is counted from AsH3 less 3/2 H2, in the gas, and the atom that it replaces from solid Ti, which needn't be in equilibrium with this compound.", "search": "One Ti atom was replaced in each of 3 of its planes. At each site, PET-MAD relaxed 32 starts up to 1.5 Å off the site, and DFT the lowest one or two that stayed within 2.4 Å of it and left the other atoms on theirs. Any structure in which whole planes of the film had slid was set aside, even if lower, since these values are for the unfaulted film. The guest may be lower between the atoms, on top of the face, or where a neighbour has filled the site, none of which is sought here, and nor is any barrier.", "known_errors": ["Our check against measurements, mostly quoted ones, had only lone atoms in pure metals, with no halogen and only two on a lattice site. It added the interstitials' zero-point energies. For the deepest H's energy against the enthalpy of solution in the bulk, in 14 cases (H), rev-vdW-DF2 was off by a mean 0.11 eV (24% of their mean size), and by 21% in the changes between them, which met our mark. The first figure is 42% in RPBE, 52% in BEEF-vdW and 23% in r²SCAN+rVV10. For the face's state against the deepest, beside the enthalpy of segregation, in 15 cases (C, S, Si and H), rev-vdW-DF2 was off by a mean 0.29 eV (23% of their mean size), and by 56% in the changes between them, which missed our mark. The first figure is 25% in RPBE, 25% in BEEF-vdW and 30% in r²SCAN+rVV10. Those on a lattice site were off by 0.70 eV (50%) and 0.75 eV (79%), against measurements that we had marked beforehand as weak.", "In random samples, the differences between a case's states and tops moved by a mean 0.01 eV (1% of their mean size) and at most 0.10 eV, in 174 cases, with two more k-points each way in rev-vdW-DF2. Lone atoms' formation energies then moved by a mean 0.01 eV (1% of their mean size) and at most 0.14 eV, in 171 cases. The Bader charges' grid wasn't tested.", "Our DFT code, a second code with its own datasets, differed on the energies between states and tops by a mean 0.02 eV (1% of their mean size) and at most 0.14 eV, in 122 cases, and in r²SCAN+rVV10 by a mean 0.02 eV (1% of their mean size) and at most 0.15 eV, in 122 cases. It didn't repeat the formation energies.", "On lattice sites, a larger slab moved those differences in rev-vdW-DF2 by a mean 0.11 eV (13% of their mean size) and at most 0.53 eV, in 18 cases, and the formation energies by a mean 0.09 eV (5% of their mean size) and at most 0.59 eV, in 20 cases.", "Between the atoms, a larger slab moved those differences in rev-vdW-DF2 by a mean 0.08 eV (4% of their mean size) and at most 0.37 eV, in 9 cases, and the formation energies by a mean 0.05 eV (4% of their mean size) and at most 0.20 eV, in 9 cases.", "With three times the starts, on the same potential, 1 of 119 states and 1 of 15 tops were new or over 0.05 eV lower."], "sites": [{"site_under_the_outermost_atoms_Å": 0.2, "the_guest_lies": "beside or over the vacancy, rather than in it", "formation_energy_eV": {"rev-vdW-DF2": 3.54, "RPBE": 3.59, "BEEF-vdW": 3.27, "r²SCAN+rVV10": 3.65, "range": "0.38 eV, 11% of their mean size", "signs": "agree"}, "energy_over_that_at_4.2_Å_eV": {"rev-vdW-DF2": -2.45, "RPBE": -2.59, "BEEF-vdW": -2.65, "r²SCAN+rVV10": -3.02, "range": "0.57 eV, 21% of their mean size", "signs": "agree"}, "in_rev-vdW-DF2": {"move_off_the_site_Å": 1.73, "height_over_the_clean_face's_outermost_atoms_Å": 1.2, "nearest_neighbours_Å": {"N": [1.95, 1.95], "Ti": [2.49]}, "bader_charge_e": 0.61, "largest_move_of_a_film_atom_Å": 0.17, "it_and_its_neighbours_Å": "As 0.00 0.00 1.20; N -0.74 -1.34 -0.02; N 1.34 0.74 -0.02; Ti 1.49 -1.49 -0.14"}}, {"site_under_the_outermost_atoms_Å": 2.2, "the_guest_lies": "in the site", "formation_energy_eV": {"rev-vdW-DF2": 6.05, "RPBE": 6.21, "BEEF-vdW": 5.96, "r²SCAN+rVV10": 6.72, "range": "0.76 eV, 12% of their mean size", "signs": "agree"}, "energy_over_that_at_4.2_Å_eV": {"rev-vdW-DF2": 0.06, "RPBE": 0.03, "BEEF-vdW": 0.04, "r²SCAN+rVV10": 0.05, "range": "0.03 eV, of values near zero", "signs": "too near zero to tell"}, "in_rev-vdW-DF2": {"move_off_the_site_Å": 0.13, "height_over_the_clean_face's_outermost_atoms_Å": -2.07, "nearest_neighbours_Å": {"N": [2.04, 2.11, 2.11, 2.11, 2.11, 2.24]}, "bader_charge_e": 1.45, "largest_move_of_a_film_atom_Å": 0.08, "it_and_its_neighbours_Å": "As 0.00 0.00 -2.07; N 0.00 0.00 -0.03; N 0.00 -2.11 -2.12; N -2.11 0.00 -2.12; N 2.11 0.00 -2.12; N 0.00 2.11 -2.12; N 0.00 0.00 -4.31"}}, {"site_under_the_outermost_atoms_Å": 4.2, "the_guest_lies": "in the site", "formation_energy_eV": {"rev-vdW-DF2": 5.99, "RPBE": 6.18, "BEEF-vdW": 5.91, "r²SCAN+rVV10": 6.67, "range": "0.76 eV, 12% of their mean size", "signs": "agree"}, "in_rev-vdW-DF2": {"move_off_the_site_Å": 0.08, "height_over_the_clean_face's_outermost_atoms_Å": -4.33, "nearest_neighbours_Å": {"N": [2.03, 2.1, 2.1, 2.1, 2.1, 2.25]}, "bader_charge_e": 1.51, "largest_move_of_a_film_atom_Å": 0.08, "it_and_its_neighbours_Å": "As 0.00 0.00 -4.33; N 0.00 0.00 -6.36; N 0.00 2.10 -4.28; N 2.10 0.00 -4.28; N -2.10 0.00 -4.28; N 0.00 -2.10 -4.28; N 0.00 0.00 -2.08"}}], "doubts": ["Some of these results are doubtful; see the notes after them."], "notes_on_the_results": {"doubts": ["The state at 0.2 Å may be a magnet, as its test with spin gave no usable energy."]}, "run_times": ["a search with the learned potential PET-MAD, 4 runs (96 atoms): 50 to 119 s each on 16 vCPUs (AMD EPYC).", "rev-vdW-DF2 single point on a slab in our DFT code, 4 runs (96 atoms): 59 to 111 s each on 16 vCPUs (AMD EPYC).", "r²SCAN+rVV10 single point on a slab in our DFT code, 4 runs (96 atoms): 172 to 283 s each on 16 vCPUs (AMD EPYC)."]}